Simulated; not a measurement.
{"formula": "KCuFeBr5", "space_group": "P1", "property": "a calculation that gave no result", "of": {"calculation": "a fit to the energies of spin orders", "settings": {"transition": "Néel"}}, "method": {"name": "a fit to the energies of spin orders, for the crystal as relaxed in r²SCAN+U+rVV10 (U = 2.5 eV on Fe)", "program": "The DFT code for the ground state"}, "notes": ["The remaining notes are on the crystal's structure and ground state.", "r²SCAN binds monovalent Cu in halides too weakly against divalent Cu and the metal, by 0.3 to 0.5 eV for each Cu atom in our tests against measurement. So it makes the real CuCl, CuBr and CuI unstable, and halides with less Cu too stable.", "r²SCAN+U+rVV10 can choose the wrong magnetic order, or give one to a crystal that really has none.", "With a U, an order of the d orbitals can distort a crystal far more than it really does."], "caution": "The crystal's structure or ground state is in some doubt; see the notes after the results.", "structure": {"cell": {"a": 7.475, "b": 7.475, "c": 8.989, "alpha": 101.1, "beta": 101.12, "gamma": 104.06}, "sites": [["K", "1a", 0, 0, 0], ["K", "1a", 0.2843, 0.7161, 0.502], ["Cu", "1a", 0.6282, 0.3484, 0.7505], ["Cu", "1a", 0.6461, 0.363, 0.2519], ["Fe", "1a", 0.3375, 0.6625, 0.002], ["Fe", "1a", 0.9481, 0.0506, 0.4993], ["Br", "1a", 0.0537, 0.6015, 0.7984], ["Br", "1a", 0.2347, 0.1177, 0.7082], ["Br", "1a", 0.3383, 0.4149, 0.1436], ["Br", "1a", 0.3997, 0.9474, 0.2056], ["Br", "1a", 0.5674, 0.4334, 0.5021], ["Br", "1a", 0.5846, 0.6593, 0.8601], ["Br", "1a", 0.6957, 0.0471, 0.6417], ["Br", "1a", 0.7176, 0.2772, 0.0012], ["Br", "1a", 0.8836, 0.7655, 0.2924], ["Br", "1a", 0.9518, 0.3053, 0.3615]], "relaxed_in": "r²SCAN+U+rVV10 (U = 2.5 eV on Fe)", "starting_structure": "a calculated one from the Alexandria database"}, "ground_state": {"method": "r²SCAN+U+rVV10", "program": "dft", "energy_above_hull_meV_per_atom": 59, "magnetic_order": "antiferromagnetic", "kind_of_order_is_decided_in_this_method": false}, "notes_on_the_results": {"notes": ["The calculation in r²SCAN+U+rVV10 (U = 2.5 eV on Fe) gave no ordering temperature. The couplings were to be fitted to the energies of collinear orders. 13 runs were made, in cells of up to 64 atoms, of which 6 are left out, for moments that changed their sizes or directions. The k-meshes have 12 to 24 points. That leaves too few to fix the couplings, so there are no values. Spins that turn over or change size with their order don't follow a Heisenberg model.", "The remaining notes are on the crystal's structure and ground state.", "The crystal's structure is within 0.1 Å of space group C2.", "The crystal's relaxation began in space group C2/c with 16 atoms in the primitive cell, and didn't keep that symmetry.", "The magnetic order is undecided, since the lowest states are too close to rank with confidence.", "The gap depends on the order: in r²SCAN+U+rVV10 and on the same k-points, another state, with a net moment of 5.0 μB per formula unit, has a gap that is 0.21 eV narrower.", "The crystal has moments on Cu, which has no U, and in our tests on such compounds the gap in r²SCAN+U+rVV10 was typically a third of HSE06's."]}, "run_times": {"this_calculation": ["r²SCAN+U+rVV10 single point, 13 runs (spin-polarised): from 51 s (32 atoms, 24 k-points) to 3.8 min (64 atoms, 12 k-points) on 16 vCPUs (Intel Xeon), summing to 24 min."]}}